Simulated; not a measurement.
{"subject": "a clean grain boundary", "material": "MgO (rock salt)", "boundary": "Σ11 (332)[1-10] symmetric tilt boundary", "method": "Plane-wave PAW DFT in our DFT code, at 0 K, without vibrations or spin–orbit coupling. The cell is a periodic bicrystal of 134 atoms, with two equivalent boundaries about 15 Å apart. r²SCAN relaxed its atoms (to 0.01 eV/Å, from a shaken start in place of the program's test for saddles) and its third vector, with the other two held at r²SCAN's bulk lattice. The boundary's energy is the bicrystal's excess over the perfect crystal, on the same k-points in the plane. The work of separation is the energy to part one boundary into two faces in 2 times its repeat, so it has no plastic work and no larger reconstruction. The faces are as the cut leaves them, and may keep part of the boundary. r²SCAN relaxed the faces on a coarser mesh, and their energy is on one as fine as the bicrystal's. The values in HSE06 and PBEsol are single points on r²SCAN's structures, scaled evenly to each method's own bulk volume. The bicrystal's mesh has 10 k-points (6 in HSE06), a Gaussian smearing of 0.01 eV is extrapolated to none, and the smooth cutoff's middle is 540 eV in r²SCAN, 510 eV in HSE06 and 510 eV in PBEsol. The search for lower electronic states was on for these energies.", "search": "Potentials only proposed the structures. 477 trials, many with annealing, varied the grains' slide and the boundary's number of atoms, in one coincidence cell alone, at the crystal's own composition. Most ran on the learned potential NEP89, and the learned potential PET-MAD ranked the best. The first two searches, which were independent, ended on the same energy. r²SCAN relaxed 3 candidates, and this is the lowest that ended soundly, or the simplest within 0.003 J/m² plus 0.7% of it. The cut is the weakest that the potential found among 150 flat and wavy ones.", "lab_check": "Too few measurements could be compared to pass or fail our energies of oxides' boundaries. The mean error of r²SCAN was 0.83 J/m² for 2 loosely measured polycrystals, MgO and Al₂O₃ (45% of their size). Two or three ordered boundaries stood for each.", "our_tests": "These are of samples from all our crystals. Of 62 boundaries searched again, about three times as long and from other seeds, 4 fell by 3 to 5% in energy and no other by over 1%. In 30, grains 1.7 times as thick changed the energy by 1.3% on average (at most 6.5%), and the excess volume by 0.03 Å (10% of its mean). Relaxing 13 again, with no symmetry and the program's own tolerances and test for saddles, left 12 within 0.5%, while one grain of the other transformed. On six, VASP's r²SCAN was within 3% of our DFT code's in the work of separation, and in the energy within 4%, or 0.003 J/m² for a twin of 0.02.", "doubts": ["Its work of separation is an upper bound, as a larger repeat or a further search may find a weaker cut."], "geometry": {"relation": "The upper grain is the lower one turned by 180° about the boundary's normal.", "disorientation_deg": 50.5, "lower_grain's_directions": {"x": "[1-10]", "y": "[11-3]"}, "r²SCAN_lattice_constants_A": [4.204, 4.204, 4.204], "in_series": ["symmetric tilt about [1-10], at 129.5° (the tilt angle, which is 0° on (001))", "the misorientation of the (113) twin, on other planes through [1-10], at 90° (the plane's inclination to (113))"]}, "boundary_energy_J_m2": {"r²SCAN": 2.304, "HSE06": 2.25, "PBEsol": 2.158}, "work_of_separation_J_m2": {"r²SCAN": 2.47, "HSE06": 2.22, "PBEsol": 2.32}, "agreement": "The methods agree on the sign of the boundary's energy, and span 6% of r²SCAN's value. The methods agree on the sign of the work of separation, and span 10% of r²SCAN's value.", "r²SCAN_plain_faces": {"about": "r²SCAN relaxed the perfect crystal's slab, 14 Å thick or more and in its smallest repeat, at the flat cut on this plane that the potential found weakest. Where the grains' planes differ, it's the mean of their two slabs. Those faces may be polar, and then lie far above the reconstructed ones that a real crystal would have. The work to those faces is the work of that cleaving less the boundary's energy.", "work_of_cleaving_the_perfect_crystal_J_m2": 8.55, "work_of_separation_to_those_faces_J_m2": 6.24}, "r²SCAN_form": {"about": "A bond joins unlike atoms within 2.63 Å, so any between like atoms go uncounted. An atom is disturbed if its nearest shells, of twelve or more atoms, lie, as a root mean square, over a tenth of the shortest bond from their places in either grain. A hole's radius is the distance from its middle to the nearest nucleus. Counts are for one boundary.", "excess_volume_A3_per_A2": 0.47, "repeat_in_coincidence_cells": 1, "repeat's_area_A2": 41.4, "the_boundary's_plane_is": "a glide plane", "disturbed_atoms_per_nm2": 57.9, "net_bonds_missing_per_nm2": 19.3, "bonds_cut_in_separation_per_nm2": 29.0, "shortest_distances_A": {"bicrystal": {"Mg–Mg": 2.65, "Mg–O": 1.89, "O–O": 2.67}, "bulk": {"Mg–Mg": 2.97, "Mg–O": 2.1, "O–O": 2.97}}, "roomiest_hole's_radius_A": {"bicrystal": 2.01, "bulk": 1.82}}, "r²SCAN_sites": {"about": "The 12 most disturbed of the boundary's unlike sites, and then the bulk's.", "columns": ["element", "height_over_the_boundary_A", "in_each_repeat", "bonds", "shortest_bond_A", "mean_bond_A", "voronoi_volume_A3", "bader_charge_e"], "rows": [["Mg", 0.65, 2, 5, 1.9, 2.02, 9.5, 1.73], ["O", 0.7, 2, 5, 1.9, 2.01, 9.4, -1.73], ["O", 0.72, 2, 5, 2.06, 2.1, 10.9, -1.73], ["Mg", 0.7, 2, 5, 2.06, 2.11, 11.0, 1.74], ["Mg", 1.56, 2, 4, 1.9, 1.96, 11.9, 1.72], ["O", 1.44, 2, 4, 1.9, 1.97, 12.0, -1.71], ["Mg", 2.07, 2, 6, 1.97, 2.15, 9.9, 1.75], ["O", 2.07, 2, 6, 1.97, 2.16, 10.1, -1.75], ["O", 2.78, 2, 6, 1.99, 2.08, 8.9, -1.75], ["Mg", 2.68, 2, 6, 2.01, 2.1, 9.2, 1.74], ["Mg", 1.87, 2, 6, 2.06, 2.09, 9.0, 1.74], ["O", 1.83, 2, 6, 2.05, 2.1, 9.1, -1.74], ["Mg", "bulk", null, 6, 2.1, 2.1, 9.3, 1.74], ["O", "bulk", null, 6, 2.1, 2.1, 9.3, -1.74]]}, "band_edges_eV": {"about": "The bicrystal's levels are of its sampled k-points alone, which can miss their extremes by tenths of an eV, and a level within about 0.05 eV of an edge can't be told from it. The grains' edges are the perfect crystal's, aligned by the potentials at the atoms in their middles, and where the grains differ, the edge nearer to midgap is taken, and their offset alone narrows the cell's gap. A level beyond its edge, or a gap wider than the crystal's, comes from that sampling or the thin grains, and means only that no level was found in the gap there.", "r²SCAN": {"gap": 3.52, "the_perfect_crystal's_gap": 5.69, "highest_filled_level_over_the_valence_edge": 0.84, "lowest_empty_level_over_the_conduction_edge": -1.27, "upper_grain's_edges_over_the_lower's": 0.06}, "HSE06": {"gap": 4.43, "the_perfect_crystal's_gap": 6.55, "highest_filled_level_over_the_valence_edge": 0.8, "lowest_empty_level_over_the_conduction_edge": -1.26, "upper_grain's_edges_over_the_lower's": 0.06}, "PBEsol": {"gap": 2.77, "the_perfect_crystal's_gap": 4.62, "highest_filled_level_over_the_valence_edge": 0.8, "lowest_empty_level_over_the_conduction_edge": -1.0, "upper_grain's_edges_over_the_lower's": 0.05}}, "r²SCAN_other_forms": [{"repeat_in_coincidence_cells": 1, "boundary_energy_J_m2": 2.486, "excess_volume_A3_per_A2": 0.47}, {"repeat_in_coincidence_cells": 1, "boundary_energy_J_m2": 2.533, "excess_volume_A3_per_A2": 0.61}], "r²SCAN_structure": {"about": "The relaxed bicrystal, in Cartesian Å. One boundary lies at z = 15.50, and the other at about 1.", "cell": [[2.973, 0.0, 0.0], [0.0, 13.942, 0.0], [-1.486, 1.267, 30.959]], "atoms": ["O 0.00 6.21 0.42", "O 1.49 3.66 0.45", "Mg 0.00 13.20 0.45", "Mg 1.49 10.62 0.50", "Mg 0.00 3.64 1.79", "Mg 1.49 6.23 1.84", "O 0.00 10.63 1.84", "O 1.49 13.18 1.87", "O 0.00 1.92 2.58", "Mg 0.00 8.95 2.70", "O 1.49 4.52 2.97", "Mg 1.49 11.47 3.01", "Mg 0.00 14.00 3.21", "O 0.00 7.04 3.22", "Mg 1.49 2.45 3.82", "O 1.49 9.46 3.93", "Mg 0.00 5.07 4.28", "O 0.00 12.04 4.31", "O 1.49 0.60 4.71", "Mg 1.49 7.59 4.75", "O 0.00 3.18 5.19", "Mg 0.00 10.17 5.26", "O 1.49 5.74 5.60", "Mg 1.49 12.71 5.62", "Mg 0.00 1.25 6.04", "O 0.00 8.22 6.08", "Mg 1.49 3.79 6.51", "O 1.49 10.77 6.56", "Mg 0.00 6.34 6.98", "O 0.00 13.31 6.99", "O 1.49 1.90 7.41", "Mg 1.49 8.87 7.45", "O 0.00 4.45 7.86", "Mg 0.00 11.43 7.90", "O 1.49 6.97 8.32", "Mg 1.49 13.94 8.32", "Mg 0.00 2.52 8.74", "O 0.00 9.49 8.79", "Mg 1.49 5.07 9.20", "O 1.49 12.05 9.24", "O 0.00 0.64 9.66", "Mg 0.00 7.60 9.67", "O 1.49 3.17 10.08", "Mg 1.49 10.16 10.14", "O 0.00 5.72 10.56", "Mg 0.00 12.69 10.60", "Mg 1.49 1.23 11.02", "O 1.49 8.21 11.04", "Mg 0.00 3.78 11.39", "O 0.00 10.76 11.45", "Mg 1.49 6.35 11.90", "O 1.49 13.34 11.93", "O 0.00 1.90 12.33", "Mg 0.00 8.88 12.36", "O 1.49 4.48 12.72", "Mg 1.49 11.49 12.82", "O 0.00 6.90 13.43", "Mg 0.00 13.89 13.43", "Mg 1.49 2.47 13.63", "O 1.49 9.42 13.67", "Mg 0.00 5.00 13.94", "O 0.00 12.02 14.06", "O 1.49 0.76 14.78", "O 0.00 3.31 14.81", "Mg 1.49 7.71 14.81", "Mg 0.00 10.30 14.86", "Mg 1.49 3.33 16.15", "O 1.49 10.28 16.20", "Mg 0.00 0.74 16.20", "O 0.00 7.73 16.23", "O 1.49 5.05 16.94", "Mg 1.49 11.97 17.06", "O 0.00 2.45 17.33", "Mg 0.00 9.45 17.37", "Mg 1.49 6.92 17.57", "O 1.49 13.87 17.58", "Mg 0.00 4.52 18.18", "O 0.00 11.45 18.28", "Mg 1.49 1.91 18.64", "O 1.49 8.87 18.67", "O 0.00 6.37 19.08", "Mg 0.00 13.32 19.11", "O 1.49 3.79 19.55", "Mg 1.49 10.75 19.61", "O 0.00 1.24 19.96", "Mg 0.00 8.20 19.98", "Mg 1.49 5.72 20.40", "O 1.49 12.69 20.44", "Mg 0.00 3.18 20.87", "O 0.00 10.14 20.91", "Mg 1.49 14.58 21.34", "O 1.49 7.61 21.34", "O 0.00 5.07 21.77", "Mg 0.00 12.04 21.81", "O 1.49 2.52 22.22", "Mg 1.49 9.49 22.25", "Mg 0.00 6.97 22.67", "O 0.00 13.94 22.68", "Mg 1.49 4.44 23.11", "O 1.49 11.41 23.14", "Mg 0.00 1.90 23.57", "O 0.00 8.87 23.59", "O 1.49 6.34 24.02", "Mg 1.49 13.31 24.04", "O 0.00 3.80 24.46", "Mg 0.00 10.77 24.49", "O 1.49 1.27 24.92", "Mg 1.49 8.24 24.93", "Mg 0.00 5.72 25.35", "O 0.00 12.68 25.38", "Mg 1.49 3.16 25.80", "O 1.49 10.14 25.83", "O 0.00 7.60 26.26", "Mg 0.00 14.58 26.26", "O 1.49 5.07 26.69", "Mg 1.49 12.03 26.73", "O 0.00 2.52 27.16", "Mg 0.00 9.49 27.20", "Mg 1.49 7.01 27.62", "O 1.49 13.97 27.64", "Mg 0.00 4.46 27.99", "O 0.00 11.42 28.05", "Mg 1.49 1.89 28.50", "O 1.49 8.84 28.53", "O 0.00 6.34 28.93", "Mg 0.00 13.30 28.96", "O 1.49 3.76 29.32", "Mg 1.49 10.69 29.42", "O 0.00 1.34 30.03", "Mg 0.00 8.29 30.03", "Mg 1.49 5.76 30.23", "O 1.49 12.76 30.27", "Mg 0.00 3.24 30.54", "O 0.00 10.16 30.66"]}, "run_times": ["search for the boundary's low forms, on the learned potential NEP89 (in LAMMPS) and the learned potential PET-MAD, 2 runs: 484 to 523 s each on 16 vCPUs (AMD EPYC).", "r²SCAN relaxation of the bulk, in our DFT code (2 atoms): 5 s on 16 vCPUs (AMD EPYC).", "r²SCAN relaxation of one form of the boundary, with single points of it and of the perfect crystal, in our DFT code, 3 runs (128 to 134 atoms): 100 to 168 s each on 16 vCPUs (AMD EPYC, Intel Xeon).", "r²SCAN single points of the bicrystal and the perfect crystal, in our DFT code, 3 runs (128 to 134 atoms): 119 to 177 s each on 16 vCPUs (AMD EPYC).", "search for the weakest cut, on the learned potential PET-MAD, 2 runs (134 to 268 atoms): 109 to 425 s each on 16 vCPUs (AMD EPYC, Intel Xeon).", "r²SCAN relaxation and single point of the cleaved cell, in our DFT code, 2 runs (64 to 134 atoms): 624 to 4,182 s each on 16 vCPUs (Intel Xeon).", "r²SCAN relaxation and single point of the cleaved cell, in our DFT code (268 atoms): 25 s on one H100.", "HSE06 relaxation of the bulk, in our DFT code (2 atoms): 25 s on 16 vCPUs (AMD EPYC).", "HSE06 single points of the bicrystal and the perfect crystal, in our DFT code (134 atoms): 55 s on one H100.", "HSE06 single point of the cleaved cell, in our DFT code (268 atoms): 103 s on one H100.", "PBEsol relaxation of the bulk, in our DFT code (2 atoms): 5 s on 16 vCPUs (AMD EPYC).", "PBEsol single points of the bicrystal and the perfect crystal, in our DFT code (134 atoms): 129 s on 16 vCPUs (Intel Xeon).", "PBEsol single point of the cleaved cell, in our DFT code (268 atoms): 15 s on one H100.", "search for the perfect crystal's weakest flat cut, on the learned potential PET-MAD (64 atoms): 33 s on 8 vCPUs (AMD EPYC)."]}